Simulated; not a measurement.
{"formula": "Mg2InSbO6", "space_group": "R3", "property": "surface energy and band edges", "of": {"face": "(0 1 -1 2)", "terminations": ["half a plane of O, with O at 0.19 Å and 2 Mg at 0.44 Å beneath it as cut", "half a plane of O, with 2 O at 1.42 Å beneath it as cut"]}, "method": {"name": "r²SCAN on a slab", "program": "dft"}, "notes": ["The cut leaves half of one plane on each side, and a face that ends in a whole plane can have very different values.", "The cut breaks 10.2 Mg–O (2.02 to 2.17 Å), 5.1 In–O (2.10 to 2.26 Å) and 1.7 Sb–O (1.98 Å) bonds per nm², for the two new faces together.", "The slab's two sides differ, so its energy and stress are their means, and any pair of numbers is in the order of the terminations.", "The slab is bare and stoichiometric. A learned potential (PET-OMat) chose its cut.", "The values leave out spin–orbit coupling.", "The remaining notes are on the crystal's structure and ground state.", "The gap in r²SCAN is typically 20 to 30% too narrow, by our tests."], "caution": "Some of these results are doubtful; see the notes after them.", "structure": {"cell": {"a": 5.248, "c": 14.098}, "sites": [["Mg", "3a", 0, 0, 0], ["Mg", "3a", 0, 0, 0.4945], ["In", "3a", 0, 0, 0.2109], ["Sb", "3a", 0, 0, 0.7011], ["O", "9b", 0.0105, 0.7154, 0.6064], ["O", "9b", 0.0281, 0.345, 0.7673]], "relaxed_in": "r²SCAN", "starting_structure": "a calculated one, made by putting other elements into a structure from the Materials Project or the Crystallography Open Database and relaxing it with the learned potential PET-OMat", "slab": {"atoms": 100, "thickness_A": 19.1, "surface_cell": {"a": 7.67, "b": 7.67, "gamma": 86.4}}}, "values": {"mean_surface_energy_J_per_m2": null, "ionisation_energy_eV": null, "electron_affinity_eV": null}, "ground_state": {"method": "r²SCAN", "program": "dft", "energy_above_hull_meV_per_atom": 0, "magnetic_order": "none"}, "notes_on_the_results": {"notes": ["As cut, the slab has an electric field inside, from a polar cut or from charge that passes between its sides, and it wasn't relaxed. Another termination of this face needn't have one. Such a field tilts a slab's levels, and makes its energy depend on its thickness. So its figures are unreliable, and none is given as a value."], "on_the_method": {"known_error": "None applies, since it gives no value."}}, "run_times": {"this_property": ["The learned potential PET-OMat, first guess at the structure, which DFT may not use (10 atoms): 11 s on 4 vCPUs (AMD EPYC).", "The learned potential PET-OMat, screening and relaxations of candidate slabs, 6 runs (at most 128 atoms): from 1.8 min (1 face) to 5.5 min (14 faces) on 16 vCPUs, summing to 17 min.", "r²SCAN single point, 21 runs: from 14 s (50 atoms, 16 k-points, cell with vacuum) to 5.2 min (100 atoms, 64 k-points, cell with vacuum) on 16 vCPUs, summing to 27 min.", "r²SCAN single point, 8 runs: from 11 s (10 atoms, 112 k-points) to 65 s (20 atoms, 63 k-points) on 4 vCPUs, summing to 4.6 min.", "r²SCAN relaxation in a fixed cell, 2 runs (9 k-points, cell with vacuum): 34 s (60 atoms, 7 steps) and 41 s (40 atoms, 10 steps) on 16 vCPUs (AMD EPYC).", "r²SCAN single point with band energies (60 atoms, 12 k-points, bands at 29 k-points, cell with vacuum): 58 s on 16 vCPUs (AMD EPYC).", "r²SCAN single point with band energies (10 atoms, 4×4×4 k-mesh, bands at 1 k-point): 21 s on 4 vCPUs (Intel Xeon).", "HSE06 single point with band energies (10 atoms, 4×4×4 k-mesh, bands at 2 k-points): 26 s on 16 vCPUs (AMD EPYC).", "HSE06 single point (40 atoms, 6 k-points, cell with vacuum): 53 s on 16 vCPUs (AMD EPYC).", "Together these used 13 vCPU-hours.", "These runs were for 7 cuts of its faces together."]}}